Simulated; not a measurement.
{"formula": "Ba3Mn2RuO9", "space_group": "R3m", "property": "a calculation that gave no result", "of": {"calculation": "magnetocrystalline anisotropy", "settings": {"functional": "r2SCAN", "self-consistent": false}}, "method": {"name": "magnetocrystalline anisotropy, for the crystal as relaxed in r²SCAN+U (U = 1.7 eV on Mn)", "program": "dft"}, "notes": ["The remaining notes are on the crystal's structure and ground state.", "r²SCAN+U can choose the wrong magnetic order, or give one to a crystal that really has none."], "caution": "The crystal's structure or ground state is in some doubt; see the notes after the results.", "structure": {"cell": {"a": 5.711, "c": 21.327}, "sites": [["Ba", "3a", 0, 0, 0], ["Ba", "3a", 0, 0, 0.217], ["Ba", "3a", 0, 0, 0.4371], ["Mn", "3a", 0, 0, 0.7204], ["Mn", "3a", 0, 0, 0.8366], ["Ru", "3a", 0, 0, 0.6014], ["O", "9b", 0.1466, 0.8534, 0.7776], ["O", "9b", 0.1706, 0.8294, 0.5508], ["O", "9b", 0.1831, 0.8169, 0.3302]], "relaxed_in": "r²SCAN+U (U = 1.7 eV on Mn)", "starting_structure": "a calculated one from the Materials Project"}, "ground_state": {"method": "r²SCAN+U", "program": "dft", "energy_above_hull_meV_per_atom": 12, "magnetic_order": "antiferromagnetic", "kind_of_order_is_decided_in_this_method": false}, "notes_on_the_results": {"notes": ["The anisotropy is not settled, since the spins' response to spin–orbit coupling comes out unstable. An unstable response may be the method's fault, or the calculated collinear order may be no minimum.", "The remaining notes are on the crystal's structure and ground state.", "The magnetic order is in doubt, since the runs that ranked the orders may have filled the orbitals differently.", "In its magnetic order, a distortion strains the crystal by up to 0.7% and shifts atoms by up to 0.03 Å, which is averaged out in the structure that is given.", "The crystal has moments on Ru, which has no U, and in our tests on such compounds the gap in r²SCAN+U was typically a third of HSE06's.", "The ground state leaves out spin–orbit coupling, which is strong on Ru, and can change or remove the moments, and with them the order and any gap."]}, "run_times": {"this_calculation": ["r²SCAN single point with force-theorem magnetic anisotropy, stopped by an error, 3 runs (30 atoms, 50 k-points, spin-polarised): 2.7 to 5.3 min each on 16 vCPUs (AMD EPYC), summing to 13 min."]}}